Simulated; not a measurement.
{"step": "CH3CHCHC* → CH2CHCHC* + H*", "face": "HfSi(210)", "about": "Part of a network of reactions for the thermal atomic layer deposition of HfSi on itself. The slab was cut from the crystal at rev-vdW-DF2's lattice (a = 6.878, b = 3.778, c = 5.234 Å), and is 6.0 Å thick, with its lowest 42% of atoms held and Si outermost. In rev-vdW-DF2 it had the lowest surface energy of 39 endings of 9 low-index faces that aren't polar, each in its smallest cell, at chemical potentials midway between those of the film's equilibria with its two neighbouring solids. In rev-vdW-DF2's tests of this slab with Cl, CO and an adatom, a finer k-mesh than the energies' moved an energy of adsorption by up to 0.004 eV (0.2%), a wider cell (where the site was the same) by 0.009 eV (0.5%), and more held layers by 0.07 eV (4.1%), where the percentages are of those energies' mean size.", "method": "Plane-wave PAW DFT in our DFT code. rev-vdW-DF2 made the structures and vibrations, from starts that learned potentials proposed, and r²SCAN+rVV10, optB88-vdW and RPBE are single points on those structures. optB88-vdW is close kin to rev-vdW-DF2, so their agreement shows little, and RPBE has no dispersion, so it binds large fragments too weakly. A star marks what is adsorbed. Each fragment is alone in its cell on a clean face, where a film that grows is crowded and rough. Energies are electronic, with no zero-point energy unless they say so. The slab is Hf24Si24, with its lowest 20 atoms held, in a cell of 1.07 nm² by 22.5 Å, with a dipole correction. Its k-mesh is 2×2 shifted for structures and 3×3 for energies, which are extrapolated from a Gaussian smearing of 0.2 eV. Each energy had a search for lower electronic states. rev-vdW-DF2's also tested for a magnet, and the other methods have spin only where it found one. Wavenumbers are with the slab held still, so by the reduced mass the stretch of a bond to one of its atoms is too low, by up to about half where that atom is much the lighter. Reactants and products are each at their lowest found, and apart, from runs that aren't among those timed here. Atoms count as bonded within 1.22 times the sum of their covalent radii plus 0.1 Å, and hollows of different stacking aren't told apart.", "search": "The learned potential PET-MAD began 18 scans and 40 guesses with the bonds half made, and refined the lowest, which it also tried at 24 other places. Another learned potential climbed from 32 copies of the lowest tops. DFT tried 2 of the lowest paths, and a lower one may exist. Moves between sites and conformers are taken to be faster than the step. One calculator jumped between all these structures, which is the likely cause of any warning on its trajectory's energy.", "known_errors": ["Against 15 barriers of small molecules on Ru, Rh, Ir and NiAl, derived from measurements (three are those of functionals that match molecular beams, one of them RPBE), the mean absolute error was 0.41 eV (46% of the mean size) in rev-vdW-DF2, 0.50 (55%) in r²SCAN+rVV10, 0.35 (39%) in optB88-vdW and 0.16 (18%) in RPBE. On average rev-vdW-DF2 put the 7 from the gas 0.56 eV (77%) too low, the 5 splittings on the surface 0.29 eV (31%) too low and the 3 recombinations 0.28 eV (22%) too high. In rev-vdW-DF2, 29 differences between them of over 0.2 eV (0.87 on average) were 58% off, and 86% had the right sign. So rev-vdW-DF2 missed our pass mark (0.2 eV and 25%, with differences under 50% off and 85% right in sign). RPBE met it. Trends between faces are barely tested. No measured case had a halogen, a precursor or a large ligand, or was on Mo or a silicide.", "A random 162 steps were searched again on PET-MAD alone, about three times as hard and from another seed. In rev-vdW-DF2 its top was over 0.1 eV lower (about 14% of a typical barrier) in 24, and that much higher in 11. Only 10 of the lower ones were converged saddles that lead to the products, and those were at most 0.5 eV lower.", "As a test of the program alone, VASP made r²SCAN+rVV10 single points on the same structures for 1099 steps of smaller fragments without spin. Its barriers differed from our DFT code's by a mean 0.004 eV (0.6% of their mean size), and by at most 0.03."], "outcome": "The top is a saddle that was converged on DFT's forces, with a negative curvature along its mode. DFT relaxations from its two sides gave the structures before and after it. Those could stop at 0.05 eV/Å, so either may be a shelf and no true minimum.", "top_above_the_reactants_eV": {"rev-vdW-DF2": 0.86, "r²SCAN+rVV10": 0.93, "optB88-vdW": 0.92, "RPBE": 1.13, "range": "0.27 eV, 28% of their mean size (0.07 eV without RPBE)"}, "reaction_energy_eV": {"rev-vdW-DF2": 0.27, "r²SCAN+rVV10": 0.32, "optB88-vdW": 0.31, "RPBE": 0.55, "range": "0.28 eV, 77% of their mean size (0.05 eV without RPBE)", "signs": "agree"}, "rates": {"about": "By transition-state theory, at kT/h over the highest in free energy of the top and the two sides, with no tunnelling, diffusion or count of equivalent paths. Where two fragments meet, a constant is per site, and is to be multiplied by both coverages. The adsorbate's atoms vibrate harmonically on a rigid slab, with imaginary modes and those under 50 cm⁻¹ raised to that, which understates the entropy of what is loosely bound.", "°C": [200, 300, 400], "forward": {"rev-vdW-DF2_zero_point_change_to_the_top_eV": -0.14, "rev-vdW-DF2_prefactor_over_the_top_at_300_°C_per_s": "1.3e+12", "log10_rate_constant_per_s": {"rev-vdW-DF2": [4.4, 5.8, 6.8], "r²SCAN+rVV10": [3.7, 5.2, 6.3], "optB88-vdW": [3.8, 5.3, 6.3], "RPBE": [1.5, 3.4, 4.7], "range": [2.9, 2.4, 2.1], "range_without_RPBE": [0.7, 0.6, 0.5]}}, "backward": {"rev-vdW-DF2_zero_point_change_to_the_top_eV": 0.0, "rev-vdW-DF2_prefactor_over_the_top_at_300_°C_per_s": "1.1e+13", "log10_rate_constant_per_s": {"rev-vdW-DF2": [6.7, 7.9, 8.7], "r²SCAN+rVV10": [6.5, 7.7, 8.5], "optB88-vdW": [6.5, 7.7, 8.5], "RPBE": [6.8, 7.9, 8.7], "range": [0.3, 0.2, 0.2], "range_without_RPBE": [0.2, 0.2, 0.2]}}}, "in_rev-vdW-DF2": {"apart": {"CH3CHCHC*": "C to 2 Hf and 1 Si; C to 1 Hf (×2)", "CH2CHCHC*": "C to 2 Hf and 1 Si; C to 1 Hf (×3)", "H*": "H to 2 Hf"}, "along_the_path": {"before": {"eV_against_the_top_on_the_structures_mesh": -0.69, "parting_C6–H7_Å": 1.1, "bonded": "C to 2 Hf and 1 Si; C to 1 Hf (×2)"}, "top": {"eV_against_the_top_on_the_structures_mesh": 0.0, "parting_C6–H7_Å": 1.72, "bonded": "C to 2 Hf and 1 Si; C to 1 Hf (×3); H to 2 Hf"}, "after": {"eV_against_the_top_on_the_structures_mesh": -0.16, "parting_C6–H7_Å": 2.42, "bonded": "C to 2 Hf and 1 Si; C to 1 Hf (×3); H to 2 Hf and 1 Si"}}, "at_the_top": {"bonds_to_the_slab_Å": {"C1–Si(s)": [1.85], "C1–Hf(s)": [2.23, 2.35], "C2–Hf(s)": [2.46], "C4–Hf(s)": [2.49], "C6–Hf(s)": [2.66], "H7–Hf(s)": [1.98, 2.08]}, "own_bonds_Å": {"C1–C2": 1.42, "C2–H3": 1.1, "C2–C4": 1.42, "C4–H5": 1.09, "C4–C6": 1.42, "C6–H8": 1.09, "C6–H9": 1.09}, "bader_charge_e": -1.97, "bader_charges_e": {"C1": -1.39, "C2": -0.1, "H3": 0.03, "C4": -0.14, "H5": 0.04, "C6": -0.13, "H7": -0.36, "H8": 0.04, "H9": 0.04}, "work_function_eV": {"clean": 4.4, "with_it": 4.21}, "d_band_centre_of_the_bonded_atoms_when_clean_eV": 1.45, "largest_move_of_a_slab_atom_Å": 0.25, "wavenumbers_cm-1": "687i 117 173 233 282 357 389 423 478 533 683 769 856 892 972 1056 1103 1175 1230 1360 1395 1407 1451 3013 3020 3061 3112", "structure_Å": "C1 0.00 0.00 0.84; C2 -0.92 -0.58 1.76; H3 -0.85 -1.65 1.97; C4 -2.06 0.09 2.27; H5 -2.88 -0.50 2.68; C6 -2.18 1.50 2.19; H7 -1.89 2.13 0.61; H8 -1.29 2.09 2.39; H9 -3.13 1.96 2.47; Hf(s) 0.96 -1.12 -0.82; Hf(s) -2.08 0.34 -0.21; Si(s) 0.34 1.66 0.10; Hf(s) -1.48 3.54 -0.86"}}, "run_times": ["a search for a fragment's poses with the learned potential PET-MAD (57 atoms): 272 s on 16 vCPUs (Intel Xeon).", "a search for a step's saddles with the learned potential PET-MAD (57 atoms): 732 s on 16 vCPUs (AMD EPYC).", "rev-vdW-DF2 search for a saddle and its ends in our DFT code, with the learned potential PET-MAD choosing the steps (57 atoms): 781 s on 16 vCPUs (Intel Xeon).", "rev-vdW-DF2 relaxation of a slab in our DFT code (48 atoms): 69 s on 16 vCPUs (Intel Xeon).", "rev-vdW-DF2 single point on a slab in our DFT code, with a search for lower electronic states, 3 runs (48 to 57 atoms): 25 to 248 s each on 16 vCPUs (AMD EPYC, Intel Xeon).", "r²SCAN+rVV10 single point on a slab in our DFT code, with a search for lower electronic states, 2 runs (48 to 57 atoms): 90 to 198 s each on 16 vCPUs (AMD EPYC).", "optB88-vdW single point on a slab in our DFT code, with a search for lower electronic states, 2 runs (48 to 57 atoms): 50 to 90 s each on 16 vCPUs (AMD EPYC, Intel Xeon).", "RPBE single point on a slab in our DFT code, with a search for lower electronic states, 2 runs (48 to 57 atoms): 24 to 53 s each on 16 vCPUs (AMD EPYC, Intel Xeon).", "searches for saddles and their ends with a learned potential, and not DFT (57 atoms): 27 s on one shared H100.", "rev-vdW-DF2 force constants of an adsorbate by finite differences in our DFT code, 2 runs (57 atoms): 451 to 459 s each on 16 vCPUs (AMD EPYC, Intel Xeon)."]}